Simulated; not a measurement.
{"formula": "MgSb2H4F16", "space_group": "P-1", "property": "refractive index and optical absorption", "method": {"name": "r²SCAN+rVV10 by independent particles, moved to HSE06's gap, without excitons, local fields, phonons or spin–orbit coupling", "program": "dft", "known_error": "In our tests on 54 crystals with direct gaps over 1.2 eV, it missed the refractive index measured below the gap by 3% on average, while Abbe numbers were about a quarter too high, and absorption near the edge was often only half the measured."}, "notes": ["Local fields would lower the index and the absorption most for light polarised perpendicular to its chains. If p, d or f levels of Sb form a band edge, spin–orbit coupling mixes them, which can brighten a weak or forbidden transition, though not one that parity forbids, and can shrink the spread between polarisations.", "The onsets rest on HSE06's gap, which is too narrow in such halides, and leave out excitons, which lower a real edge and so take back part of that error. In our tests on five, that gap lay from 1.5 eV under the measured edge of absorption to 0.3 above it.", "The remaining notes are on the crystal's structure and ground state.", "The gap of a halide in r²SCAN+rVV10 is typically 25 to 35% too narrow, by our tests."], "structure": {"cell": {"a": 4.988, "b": 5.87, "c": 8.977, "alpha": 89.82, "beta": 91.4, "gamma": 91.02}, "sites": [["Mg", "1a", 0, 0, 0], ["Sb", "2i", 0.4823, 0.7401, 0.7431], ["H", "2i", 0.021, 0.7471, 0.4598], ["H", "2i", 0.0513, 0.7455, 0.2348], ["F", "2i", 0.0934, 0.2491, 0.6268], ["F", "2i", 0.1291, 0.7598, 0.136], ["F", "2i", 0.1681, 0.7433, 0.6189], ["F", "2i", 0.2128, 0.2305, 0.1194], ["F", "2i", 0.3112, 0.9616, 0.869], ["F", "2i", 0.3313, 0.5169, 0.8645], ["F", "2i", 0.3424, 0.4768, 0.3686], ["F", "2i", 0.368, 0.0181, 0.3636]], "relaxed_in": "r²SCAN+rVV10", "starting_structure": "a guess, made by putting other elements into another crystal's structure, and relaxing or resizing it with learned potentials"}, "values": {"refractive_index_at_long_wavelengths": 1.42, "electronic_permittivity": 2.01, "refractive_index_at_589_nm": 1.42, "refractive_index_at_589_nm_by_polarisation": {"at 18° from b": 1.41, "at 21° from a": 1.42, "at 17° from c": 1.44}, "birefringence_at_long_wavelengths": 0.027, "birefringence_at_589_nm": 0.028, "abbe_number": 93, "onset_of_direct_absorption_at_1_per_μm_eV": 7.79, "onset_above_band_gap_eV": 0.25, "onset_of_direct_absorption_at_10_per_μm_eV": 8.21, "direct_absorption_at_589_nm_per_μm": 0, "efficiency_of_an_ideal_solar_cell_0.5_μm_thick_by_direct_absorption_percent": 0.0}, "ground_state": {"method": "r²SCAN+rVV10", "program": "dft", "energy_above_hull_meV_per_atom": 0, "magnetic_order": "none"}, "notes_on_the_results": {"notes": ["Every transition is moved up by 1.54 eV, which makes the least direct gap 7.54 eV, as in HSE06. That is also its band gap. The calculated cell is nearly 2 copies of a smaller one, whose bands it folds together, so the least direct gap here may be an indirect gap of that smaller cell.", "The transition across r²SCAN+rVV10's least direct gap, at Γ in this cell's folded zone, is forbidden or nearly so: its Kane energy 2|p|²/m is under 0.01 eV. The first transition at that point whose mean Kane energy is 1 eV or more lies 0.47 eV higher.", "Some polarisation reaches 1 per μm at 7.69 eV, and at 7.95 eV all of them do, a spread of 0.26 eV. The first polarisation lies at 34° from a and the last at 10° from b, 69° apart.", "Up to 15 eV, the mean ε₂, smoothed by 0.1 eV, has peaks of 1.2 at 8.9 eV, 1.4 at 11.8 eV and 1.8 at 14.1 eV."]}, "run_times": {"this_property": ["HSE06 single point with band energies (23 atoms, 24 k-points, bands at 6 k-points): 19 s on 16 vCPUs (Intel Xeon).", "r²SCAN+rVV10 single point with independent-particle optics (23 atoms, 72 k-points, 36-point k-mesh for the optics, 143 bands, k·p interpolation between the k-points): 52 s on 16 vCPUs (Intel Xeon).", "r²SCAN+rVV10 single point with independent-particle optics (23 atoms, 72 k-points, 1 k-point for the optics, 44 empty bands): 22 s on 16 vCPUs (Intel Xeon).", "Together these used 25 vCPU-minutes."]}}